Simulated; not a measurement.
{"formula": "KAuTe3", "space_group": "C2/c", "property": "refractive index and optical absorption", "method": {"name": "r²SCAN+rVV10 by independent particles, moved to HSE06's gap, without excitons, local fields, phonons or spin–orbit coupling", "program": "dft", "known_error": "In our tests on 54 crystals with direct gaps over 1.2 eV, it missed the refractive index measured below the gap by 3% on average, while Abbe numbers were about a quarter too high, and absorption near the edge was often only half the measured."}, "notes": ["Local fields, which are strong in a molecule or a molecular ion, would lower the index most along its bonds, and can halve the birefringence. If p, d or f levels of Au and Te form a band edge, spin–orbit coupling mixes them, which can shrink the spread between polarisations.", "The onsets share the error of HSE06's gap. In our tests on 150 semiconductors to which it gave 1 to 4 eV, HSE06 missed the measured gap by 0.3 eV on average, and was up to about 1 eV too narrow in ionic ones.", "Coordinates of k are in the reciprocal axes of the conventional cell.", "The remaining notes are on the crystal's structure and ground state.", "Without spin–orbit coupling, a narrow gap in r²SCAN+rVV10 of a compound of Sb, Te, Hg or Tl can be too wide as well as too narrow."], "caution": "Some of these results are doubtful; see the notes after them.", "values": {"refractive_index_at_long_wavelengths": 3.39, "electronic_permittivity": 11.9, "refractive_index_at_589_nm": 4.14, "refractive_index_at_589_nm_by_polarisation": {"at 35° from a": 3.34, "along b": 3.89, "at 44° from c": 5.17}, "birefringence_at_long_wavelengths": 1.531, "birefringence_at_589_nm": 1.824, "abbe_number": null, "onset_of_direct_absorption_at_1_per_μm_eV": 1.32, "onset_above_band_gap_eV": 0.18, "onset_of_direct_absorption_at_10_per_μm_eV": 1.5, "direct_absorption_at_589_nm_per_μm": 33, "efficiency_of_an_ideal_solar_cell_0.5_μm_thick_by_direct_absorption_percent": 27.2}, "structure": {"cell": {"a": 7.094, "b": 11.762, "c": 8.221, "beta": 99.48}, "sites": [["K", "4e", 0, 0.1799, 0.25], ["Au", "4e", 0, 0.4558, 0.25], ["Te", "4e", 0, 0.7865, 0.25], ["Te", "8f", 0.2504, 0.4379, 0.0521]], "relaxed_in": "r²SCAN+rVV10", "starting_structure": "a calculated one, made by putting other elements into a structure from the Materials Project or the Crystallography Open Database and relaxing it with the learned potential PET-OMat"}, "ground_state": {"method": "r²SCAN+rVV10", "program": "dft", "energy_above_hull_meV_per_atom": 31, "magnetic_order": "none"}, "notes_on_the_results": {"notes": ["Every transition is moved up by 0.34 eV, which makes the least direct gap 1.32 eV, as in HSE06. The band gap in HSE06 is 1.13 eV, and without phonons nothing is absorbed between the two.", "The transition across r²SCAN+rVV10's least direct gap, at a point near k = (0.36, 0.61, −0.03), is allowed: its Kane energy 2|p|²/m is 1.34 eV, as a mean over polarisations.", "Some polarisation reaches 1 per μm at 1.32 eV, and at 1.68 eV all of them do, a spread of 0.37 eV. The first polarisation lies at 44° from c and the last at 39° from a, 86° apart.", "Up to 8 eV, the mean ε₂, smoothed by 0.1 eV, has a peak of 16 at 2.3 eV.", "Light of 589 nm lies above the direct gap, so the index there is the real part of a complex one, which we haven't tested and which can change fast with the wavelength. The mean index doesn't rise from 656 nm to 486, where it is 4.10 and 3.03, so it has no Abbe number.", "The mean indices, the absorption, its onsets and the efficiency are from n and k averaged over the three principal polarisations, whose permittivities are the eigenvalues of the complex tensor. The electronic permittivity is the mean of those eigenvalues in the static limit, and so needn't be the mean index squared. At 589 nm the three polarisations have indices of 3.35, 3.89 and 5.19, and coefficients 4πk/λ of 11, 22 and 68 per μm. The principal polarisations aren't all linear here, so their indices differ from those of linear ones, which give the birefringence. The onsets that are given for single polarisations are for linear ones, which needn't be these. Where the polarisations differ much, a real film or powder can be far from their mean, depending on its grains' size and orientation.", "Sunlight (AM1.5G) offers 43.2 mA/cm² above the band gap of 1.13 eV, of which a film 500 nm thick on a mirror, with no reflection at its front, absorbs 35.4 by direct transitions. With only the radiative loss of a perfect absorber with that gap, a film's efficiency would be 27.2%.", "Spin–orbit coupling, which is left out, narrows the least direct gap by 0.06 eV, and may move the onsets by as much."]}, "run_times": {"this_property": ["HSE06 single point with band energies (10 atoms, 48 k-points, bands at 7 k-points): 48 s on 16 vCPUs (Intel Xeon).", "r²SCAN+rVV10 single point with independent-particle optics (10 atoms, 96 k-points, 48-point k-mesh for the optics, 135 bands, k·p interpolation between the k-points): 1.8 min on 4 vCPUs (Intel Xeon).", "r²SCAN+rVV10 single point with independent-particle optics (10 atoms, 96 k-points, 1 k-point for the optics, 17 empty bands): 65 s on 4 vCPUs (Intel Xeon).", "Together these used 24 vCPU-minutes."]}}